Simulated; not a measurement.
{"formula": "Ba2SnBiAs", "space_group": "P2_1/m", "property": "orbital make-up of the electronic states", "method": {"name": "r²SCAN+rVV10, with Löwdin's projections of the states", "program": "our DFT code", "known_error": "In our tests on 61 crystals, our DFT code and VASP agreed within 0.05 eV on a centre and 1 point on a share nine times in ten, but another choice of orbitals often changes a share by 10 to 60% of itself, and typically moves a centre by 0.1 eV, or by 0.3 for an early metal's d and 0.7 for a metal's p."}, "notes": ["Our DFT code projects the states on free atoms' orbitals, made orthogonal by Löwdin's method, and our own script averages over energy, so counts and shares are approximate.", "A shell's centre is the mean energy of the middle 80% of its filled states, over all its element's atoms, and its marks are the means around their 10% and 90% points. Its count includes its share of the bonds, so a formally empty shell has one too.", "Energies are from the Fermi level, and states are counted down to −17 eV. A shell may have gaps between its marks, so its centre is a mean and needn't be a level. Weight in a distant band can pull a mark far out, and the centre too.", "Densities of states are of both spins, and are converged to about 5%, except beside narrow peaks and in dips. Those at the Fermi level are averaged over about 0.1 eV, so beside a steep edge they take in its tail.", "The rest of the states lies in shells that aren't named, such as most elements' outer s, or in no orbital, as between the atoms. Most metals' empty p shells aren't projected on, so their neighbours' counts and shares take in part of that weight.", "The empty d shell of Ba is projected on for the shares, and not for the counts.", "The d shell of Ba is wide enough to take in part of the neighbours' states, so its weight at the Fermi level can be too high.", "These states are calculated without spin–orbit coupling, which would split Ba 5p, Bi 6p and Sn 5p."], "caution": "The crystal's structure or ground state is in some doubt; see the notes after the results.", "structure": {"cell": {"a": 7.951, "b": 4.71, "c": 11.058, "beta": 108.49}, "sites": [["Ba", "2e", 0.2306, 0.25, 0.3913], ["Ba", "2e", 0.2279, 0.25, 0.9854], ["Sn", "2e", 0.4975, 0.25, 0.7979], ["Bi", "2e", 0.7038, 0.25, 0.3453], ["As", "2e", 0.8333, 0.25, 0.8153]], "relaxed_in": "r²SCAN+rVV10", "starting_structure": "a calculated one from the Alexandria database"}, "values": {"filled_shells": {"Ba 5p": {"electrons_per_atom": 6.0, "centre_eV": -13.98, "lower_mark_eV": -14.2, "upper_mark_eV": -13.5}, "Sn 5s": {"electrons_per_atom": 1.6, "centre_eV": -7.34, "lower_mark_eV": -11.0, "upper_mark_eV": -3.7}, "Sn 5p": {"electrons_per_atom": 2.8, "centre_eV": null, "lower_mark_eV": null, "upper_mark_eV": -1.0}, "Bi 6s": {"electrons_per_atom": 1.8, "centre_eV": -10.88, "lower_mark_eV": -11.3, "upper_mark_eV": -8.0}, "Bi 6p": {"electrons_per_atom": 4.0, "centre_eV": -2.06, "lower_mark_eV": -4.6, "upper_mark_eV": -0.8}, "As 4s": {"electrons_per_atom": 1.7, "centre_eV": -10.11, "lower_mark_eV": -12.0, "upper_mark_eV": -7.0}, "As 4p": {"electrons_per_atom": 4.6, "centre_eV": -1.98, "lower_mark_eV": -4.5, "upper_mark_eV": -1.0}}, "states_at_the_fermi_level_per_eV_per_atom": 0.079, "mean_states_per_eV_per_atom_in_ranges_from_the_fermi_level": {"−1.5 to 0 eV": 0.55, "−0.3 to 0 eV": 0.13, "0 to 0.3 eV": 0.042, "0 to 1.5 eV": 0.38}, "shares_at_the_fermi_level_percent": {"Bi 6p": 39, "As 4p": 18, "Ba 5d": 15, "Sn 5p": 12, "Sn 5s": 7, "Bi 6s": 2, "the rest": 6}, "states_at_the_fermi_level_per_eV_per_atom_of_its_element": {"Ba 5d": 0.031, "Sn 5s": 0.029, "Sn 5p": 0.048, "Bi 6s": 0.007, "Bi 6p": 0.15, "As 4s": 0.001, "As 4p": 0.071}}, "ground_state": {"method": "r²SCAN+rVV10", "program": "our DFT code", "energy_above_hull_meV_per_atom": 51, "magnetic_order": "none"}, "notes_on_the_results": {"notes": ["Part of Sn 5p lies far down, among the s bands, which pull its lower mark down to −9.2 eV, and can pull its centre too, which comes out at −2.96 eV, so neither is given as a value.", "Within 1.5 eV of the Fermi level the density of states, per eV and atom and averaged over about 0.1 eV, is highest (1.49) at −1.40 eV. It stays above half of that from −1.63 to −1.18 eV, which reaches beyond those 1.5 eV. Within 1.5 eV of the Fermi level it is lowest (0.038) at +0.15 eV.", "The remaining notes are on the crystal's structure and ground state.", "The ground state's bands, in r²SCAN+rVV10, touch or overlap only slightly, and that functional can close a real gap."]}, "run_times": {"this_property": ["Our DFT code, r²SCAN+rVV10 single point with density of states, 2 runs (10 atoms, 160 k-points, 882-point k-mesh for the density of states): 73 to 88 s each on 16 vCPUs (AMD EPYC).", "Of these, the runs added for the analysis of the shells (methods run: r²SCAN+rVV10) used 19 vCPU-minutes.", "Of these, the runs added for the analysis of the Fermi level (methods run: r²SCAN+rVV10) used 23 vCPU-minutes.", "A calculation may also rest on runs that weren't added for it."]}}